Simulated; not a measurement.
{"formula": "Ir4Zn5Ga", "space_group": "C2/m", "property": "relaxed structure and formation energy", "method": {"name": "r²SCAN", "program": "our DFT code", "known_error": "On alloys and other crystals with few anions or none in our tests, it missed measured formation enthalpies by 0.05 eV per atom and volumes by 1.5% on average. Its competing phases and elements may have used any of our builds. Put on one zero, their energies agreed within 0.13 meV per atom in nine of ten, but about one magnetic run in fifty ended in another state."}, "notes": ["A learned potential took the relaxation's first steps, and DFT finished it. No distortion of lower symmetry was looked for, except any that an order of spins or orbitals brings, so the crystal may be unstable against one.", "The values with spin–orbit coupling rest on a further run, with no atom moved. All the others leave it out. In our tests on six compounds, our DFT code and VASP differed by 0.01 eV per atom on average in the coupling's effect on the formation energy.", "The hull is built from a list of measured and predicted phases of these elements, in the same method. Most of those were relaxed by a learned potential and then loosely by DFT, which in a few left the potential's cell as it was.", "In our tests the cohesive energies of 22 transition metals missed by 0.4 eV per atom on average, and a compound carries its elements' errors in proportion.", "The states at the Fermi level are averaged over about 0.1 eV.", "A label such as Ir1 counts that element's sites, in the structure's order.", "The formation energy is relative to fcc Ir, hcp Zn and α-Ga.", "Our list of phases has no other structure of this formula, so none was compared."], "structure": {"cell": {"a": 12.864, "b": 4.235, "c": 5.224, "beta": 106.61}, "sites": [["Ir", "4i", 0.1978, 0, 0.7976], ["Ir", "4i", 0.4063, 0, 0.6046], ["Zn", "2a", 0, 0, 0], ["Zn", "4i", 0.2032, 0, 0.3038], ["Zn", "4i", 0.3953, 0, 0.0917], ["Ga", "2c", 0, 0, 0.5]], "relaxed_in": "r²SCAN", "before_relaxation": {"source": "a calculated one from the Alexandria database", "space_group": "C2/m", "cell": {"a": 12.984, "b": 4.289, "c": 5.293, "beta": 106.46}, "sites": [["Ir", "4i", 0.1975, 0, 0.7973], ["Ir", "4i", 0.4061, 0, 0.6036], ["Zn", "2a", 0, 0, 0], ["Zn", "4i", 0.2033, 0, 0.304], ["Zn", "4i", 0.3954, 0, 0.0911], ["Ga", "2c", 0, 0, 0.5]]}}, "values": {"formation_energy_eV_per_atom": -0.256, "energy_above_hull_meV_per_atom": 84, "cohesive_energy_eV_per_atom": 4.13, "band_gap_eV": 0.0, "states_at_fermi_level_per_eV_per_atom": 0.23, "unenhanced_sommerfeld_coefficient_mJ_per_K2_per_mol_of_atoms": 0.55, "density_g_per_cm3": 14.19, "volume_Å3_per_atom": 13.64, "magnetic_order": "none", "formation_energy_with_spin_orbit_eV_per_atom": -0.238, "band_gap_with_spin_orbit_eV": 0.0, "states_at_fermi_level_with_spin_orbit_per_eV_per_atom": 0.24, "dimensions_of_bonding": 3, "is_polar": false, "nearest_neighbours_Å": {"Ir–Ga": 2.57, "Ir–Zn": 2.57, "Zn–Ga": 2.61}, "neighbours": {"Ir1": "8 Zn (7 at 2.57 to 2.63 and 1 at 3.02 Å), 1 Ga at 2.57 Å and 4 Ir (2 at 3.01 and 2 at 3.02 Å)", "Ir2": "2 Ga at 2.57 Å, 8 Zn at 2.59 to 2.96 Å and 3 Ir (1 at 2.92 and 2 at 3.01 Å)", "Zn1": "2 Ga at 2.61 Å, 6 Zn (4 at 2.63 and 2 at 2.64 Å) and 6 Ir (4 at 2.96 and 2 at 3.02 Å)", "Zn2": "7 Ir at 2.60 to 2.66 Å, 6 Zn (1 at 2.64, 2 at 2.95 and 3 at 2.98 Å) and 1 Ga at 3.07 Å", "Zn3": "6 Ir at 2.57 to 2.64 Å, 5 Zn (2 at 2.63 and 3 at 2.98 Å) and 2 Ga at 3.03 Å", "Ga": "6 Ir at 2.57 Å and 8 Zn (2 at 2.61, 4 at 3.03 and 2 at 3.07 Å)"}, "lowest_mixture_of_other_formulas": [{"formula": "Ir4Zn9", "space_group": "I4/mmm", "share_of_atoms": 0.52, "formation_energy_eV_per_atom": -0.305, "structure_is_from": "our own calculations"}, {"formula": "Ir2ZnGa", "space_group": "Fm-3m", "share_of_atoms": 0.4, "formation_energy_eV_per_atom": -0.406, "structure_is_from": "the Materials Project"}, {"formula": "IrZn", "space_group": "C2/m", "share_of_atoms": 0.08, "formation_energy_eV_per_atom": -0.24, "structure_is_from": "OQMD"}], "energy_above_that_mixture_meV_per_atom": 84}, "notes_on_the_results": {"notes": ["No lower state came from starting with parallel spins."]}, "run_times": {"relaxation_and_ground_state": ["The learned potential PET-MAD, first guess at the structure, which DFT may not use (10 atoms): 13 s on 4 vCPUs (Intel Xeon).", "Our DFT code, r²SCAN single point, 2 runs (10 atoms): 10 s (72 k-points, spin-polarised) and 13 s (243 k-points, light settings) on 4 vCPUs (AMD EPYC).", "Our DFT code, r²SCAN single point, 3 runs (10 atoms): from 8 s (243 k-points, spin-polarised, light settings) to 15 s (768 k-points) on 16 vCPUs (AMD EPYC), summing to 34 s.", "Our DFT code, r²SCAN relaxation, 2 runs (10 atoms, 5 steps): 20 s (315 k-points) and 21 s (768 k-points) on 16 vCPUs (AMD EPYC).", "Our DFT code, r²SCAN single point with band energies (10 atoms, 360 k-points, bands at 432 k-points): 15 s on 16 vCPUs (AMD EPYC).", "Our DFT code, r²SCAN single point with density of states (10 atoms, 147 k-points, 1,176-point k-mesh for the density of states): 12 s on 16 vCPUs (AMD EPYC).", "Our DFT code, r²SCAN+SOC single point with density of states (10 atoms, 147 k-points, 1,176-point k-mesh for the density of states): 39 s on 16 vCPUs (AMD EPYC).", "Together these used 40 vCPU-minutes."]}}